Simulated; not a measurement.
{"title": "H₂O(g) → OH* + H*, at the two atoms of one dimer (bare Si and bare Si) on Si(001)-2×1", "sort": "dissociative adsorption", "process": "epitaxy on Si from the vapour, or its doping, pretreatment or contamination", "equation": "H₂O(g) → OH* + H*", "surface": "Si(001)-2×1: rows of dimers, eight to a cell. It is clean. The site is the two atoms of one dimer (Si and Si), which are bare. In the equation, * marks a group on the surface.", "molecules": ["water"], "series": [{"series": "dissociative adsorption, as the reaction changes (crystal: Si; face: (001)-2×1; cover of the other sites: none; at the two atoms of one dimer (bare Si and bare Si))", "what_changes": "the reaction", "here": "H₂O(g) → OH* + H*"}, {"series": "dissociative adsorption, as the crystal changes (reaction: H₂O(g) → OH* + H*; face: (001)-2×1; cover of the other sites: none; site: the two atoms of one dimer)", "what_changes": "the crystal", "here": "Si, at the two atoms of one dimer (bare Si and bare Si)"}, {"series": "dissociative adsorption, as the face changes (reaction: H₂O(g) → OH* + H*; crystal: Si; cover of the other sites: none)", "what_changes": "the face", "here": "(001)-2×1, at the two atoms of one dimer (bare Si and bare Si)"}, {"series": "dissociative adsorption, as the cover of the other sites changes (reaction: H₂O(g) → OH* + H*; crystal: Si; face: (001)-2×1; at the two atoms of one dimer (bare Si and bare Si))", "what_changes": "the cover of the other sites", "here": "none"}, {"series": "dissociative adsorption, as the site changes (reaction: H₂O(g) → OH* + H*; crystal: Si; face: (001)-2×1; cover of the other sites: none)", "what_changes": "the site", "here": "at the two atoms of one dimer (bare Si and bare Si)"}, {"series": "dissociative adsorption, as the site's atoms change (reaction: H₂O(g) → OH* + H*; crystal: Si; face: (001)-2×1; cover of the other sites: none; site: the two atoms of one dimer)", "what_changes": "the site's atoms", "here": "at the two atoms of one dimer (bare Si and bare Si)"}], "method": {"slab": "The slab has 7 atomic layers, and was built at the bulk's r²SCAN+rVV10 lattice constants. Its lowest two layers are held, as is the underside's ending of H. The top's reconstruction and cover were chosen, and weren't tested against others. For this record DFT relaxed all but the 64 held atoms of the slab's 144 (Si₁₁₂H₃₂), in a periodic cell of 15.37 by 15.37 Å at 90° (2.36 nm²) that is 25 Å high.", "dft": "Plane-wave PAW DFT in our DFT code, with a cutoff of 540 eV (around which the plane waves fade out), the single k-point (0.25, 0.25), Gaussian smearing of 0.02 eV and a dipole correction. Each gas is one molecule in a box, at the same cutoff. Structures were converged on r²SCAN+rVV10's own forces, to 0.03 eV/Å unless a doubt says otherwise, by our optimiser, in which a learned potential only chooses the next point. Each energy is then a single point with a search for lower electronic states, magnetic ones included. The values in HSE06-D3(BJ), rev-vdW-DF2 and RPBE are such single points on r²SCAN+rVV10's structures, and not those methods' own minima or saddles. RPBE has no dispersion term, so can put a state that dispersion binds, as it does a large adsorbed molecule, far too high.", "search": "Paths were searched with the potential PET-MAD (PET-MAD-S 1.6, learned from r²SCAN without spin), with D3(BJ) added. From 2 choices of reacting atoms it relaxed 213 poses with the bonds half made, tried to climb from 23 of them to saddles, and drove the bonds from 20 other starts, and found 35 paths, repeats included. Some of those tries were on this slab with its other bare atoms of group IV capped by H, since the potential can let them catch the fragments. A saddle from there was only a first guess on the bare slab. 2 of the lowest paths were then tried in DFT. The record gives one that runs downhill from the gas if there is one, and otherwise the lowest, preferring those without side reactions. Each saddle has a negative curvature in DFT, and was followed down on both sides. A lower path, or another reaction altogether, may exist. Any barrier between the gas and the path's start wasn't searched for in DFT.", "zero_point_terms": "They are harmonic, from the vibrations of 9 atoms at and around the reacting bonds, with all the others held. Each is for r²SCAN+rVV10's own states, and needn't suit a method whose value is between others.", "warnings": "The optimiser's points go through the program's interface for dynamics, which can warn of a trajectory's energy whenever the search jumps to an unrelated structure. A real change of electronic state at a given structure shows against its single point, and is then listed as a doubt."}, "known_errors": ["This sort of step missed our check against measurements. Against 3 measured activation energies of hydrides' and HCl's sticking on Si(001) and Ge(001), with zero-point terms added and the lowest of our mechanisms for each, r²SCAN+rVV10 was off by 0.33 eV on average (98% of their mean size), and too low in each. On the same structures the error was 0.26 eV (77%) in HSE06-D3(BJ), 0.21 eV (62%) in rev-vdW-DF2, 0.19 eV (57%) in RPBE. An apparent activation energy of sticking is only a rough measure of the saddle's energy from the gas.", "In 94 random steps of this kind, a second search with two to four times the tries found a path more than 0.1 eV lower, or one with no barrier, in 6, where barriers averaged 1.0 eV. Six slower ones hadn't ended, and neither search can find a mechanism that wasn't among its routes.", "On our structures, mostly of non-metals, VASP's single points repeated 133 of r²SCAN+rVV10's barriers to 0.008 eV on average (1% of their mean size), and 159 reaction energies to 0.012 eV (1%). A finer k-mesh moved such values by under 0.01 eV on average (under 1%), and by 0.17 eV at most.", "Energies are electronic ones, extrapolated to no smearing, with no zero-point, thermal or entropy terms and no spin–orbit coupling. They hold for this slab and coverage, and the slab's size wasn't varied for this case."], "reacting_bonds": {"site_and_mechanism": "OH goes to a surface Si atom and H to the other", "bonds_to_form": ["O145–Si12", "H146–Si11"], "bonds_to_break": ["O145–H146"]}, "outcome": "One saddle was found on the path.", "values": [{"quantity": "barrier", "definition": "The energy of the saddle less that of the path's start.", "eV": {"r²SCAN+rVV10": 0.36, "HSE06-D3(BJ)": 0.46, "rev-vdW-DF2": 0.35, "RPBE": 0.39}, "agreement": "The slab's 3 methods with dispersion span 0.11 eV, or 31% of r²SCAN+rVV10's value.", "zero_point_term_to_add_eV": {"r²SCAN+rVV10": -0.16}}, {"quantity": "saddle's energy from the gas", "definition": "The energy of the saddle less that of the reactants apart. It's negative where the saddle lies below the gas's level.", "eV": {"r²SCAN+rVV10": -0.58, "HSE06-D3(BJ)": -0.43, "rev-vdW-DF2": -0.44, "RPBE": -0.06}, "agreement": "The slab's 3 methods with dispersion agree on the sign, and span 0.15 eV, or 26% of r²SCAN+rVV10's value. RPBE, without dispersion, has the same sign as r²SCAN+rVV10.", "zero_point_term_to_add_eV": {"r²SCAN+rVV10": -0.05}}, {"quantity": "reverse barrier", "definition": "The energy of the saddle less that of the path's end.", "eV": {"r²SCAN+rVV10": 2.13, "HSE06-D3(BJ)": 2.09, "rev-vdW-DF2": 1.97, "RPBE": 2.01}, "agreement": "The slab's 3 methods with dispersion span 0.16 eV, or 8% of r²SCAN+rVV10's value.", "zero_point_term_to_add_eV": {"r²SCAN+rVV10": -0.07}}, {"quantity": "adsorption energy", "definition": "The energy of the path's start less that of the reactants apart. It's negative where the gas binds. In that state Si12–O145 formed already, though none of the step's bonds has parted. Only places near the reacting sites were searched.", "eV": {"r²SCAN+rVV10": -0.94, "HSE06-D3(BJ)": -0.89, "rev-vdW-DF2": -0.79, "RPBE": -0.45}, "agreement": "The slab's 3 methods with dispersion agree on the sign, and span 0.15 eV, or 16% of r²SCAN+rVV10's value. RPBE, without dispersion, has the same sign as r²SCAN+rVV10.", "zero_point_term_to_add_eV": {"r²SCAN+rVV10": 0.11}}, {"quantity": "reaction energy", "definition": "The energy of the path's end less that of the reactants apart. It's negative where the step releases energy. The product is the minimum in which this path ends, and may not be the lowest.", "eV": {"r²SCAN+rVV10": -2.71, "HSE06-D3(BJ)": -2.52, "rev-vdW-DF2": -2.41, "RPBE": -2.07}, "agreement": "The slab's 3 methods with dispersion agree on the sign, and span 0.30 eV, or 11% of r²SCAN+rVV10's value. RPBE, without dispersion, has the same sign as r²SCAN+rVV10.", "zero_point_term_to_add_eV": {"r²SCAN+rVV10": 0.02}}], "rate_constants": {"about": "log₁₀ of rates in s⁻¹ over one saddle at one site, by harmonic transition-state theory. Each takes its method's energies, and r²SCAN+rVV10's quantum vibrations of the atoms that the zero-point terms cover, with those under 50 cm⁻¹ raised to that. The spread is that of the methods with dispersion. It isn't the whole error, since tunnelling, other paths, anharmonic motion and the other atoms' entropy are left out. None is given where a barrier is too low for the theory, or from a molecule that the method binds by under 3kT. They haven't been checked against measurements, and aren't rates of growth or etching.", "tables": [{"of": "From the gas over the saddle. It's for a free site and an ideal gas at 1 Torr, and holds while adsorbed molecules mostly desorb again. None is given where they would mostly fill the site.", "rates": [{"celsius": 600, "log10_per_second": {"r²SCAN+rVV10": null, "HSE06-D3(BJ)": 4.9, "rev-vdW-DF2": 4.9, "RPBE": 2.7}}, {"celsius": 800, "log10_per_second": {"r²SCAN+rVV10": null, "HSE06-D3(BJ)": 4.4, "rev-vdW-DF2": 4.5, "RPBE": 2.7}}, {"celsius": 1000, "log10_per_second": {"r²SCAN+rVV10": 4.8, "HSE06-D3(BJ)": 4.2, "rev-vdW-DF2": 4.2, "RPBE": 2.7}, "spread_in_decades": 0.6}]}, {"of": "From the path's start over the saddle. The molecule can desorb instead, so this doesn't rank gases by how readily they react.", "rates": [{"celsius": 400, "log10_per_second": {"r²SCAN+rVV10": 10.9, "HSE06-D3(BJ)": 10.2, "rev-vdW-DF2": 11.0, "RPBE": 10.7}, "spread_in_decades": 0.8}, {"celsius": 600, "log10_per_second": {"r²SCAN+rVV10": 11.3, "HSE06-D3(BJ)": 10.7, "rev-vdW-DF2": 11.3, "RPBE": 11.1}, "spread_in_decades": 0.6}, {"celsius": 800, "log10_per_second": {"r²SCAN+rVV10": 11.6, "HSE06-D3(BJ)": 11.1, "rev-vdW-DF2": 11.6, "RPBE": 11.4}, "spread_in_decades": 0.5}, {"celsius": 1000, "log10_per_second": {"r²SCAN+rVV10": 11.7, "HSE06-D3(BJ)": 11.3, "rev-vdW-DF2": 11.8, "RPBE": 11.6}, "spread_in_decades": 0.5}]}, {"of": "Backwards from the path's end over the saddle.", "rates": [{"celsius": 400, "log10_per_second": {"r²SCAN+rVV10": -2.6, "HSE06-D3(BJ)": -2.4, "rev-vdW-DF2": -1.5, "RPBE": -1.8}, "spread_in_decades": 1.1}, {"celsius": 600, "log10_per_second": {"r²SCAN+rVV10": 0.9, "HSE06-D3(BJ)": 1.1, "rev-vdW-DF2": 1.8, "RPBE": 1.6}, "spread_in_decades": 0.9}, {"celsius": 800, "log10_per_second": {"r²SCAN+rVV10": 3.2, "HSE06-D3(BJ)": 3.3, "rev-vdW-DF2": 3.9, "RPBE": 3.7}, "spread_in_decades": 0.7}, {"celsius": 1000, "log10_per_second": {"r²SCAN+rVV10": 4.7, "HSE06-D3(BJ)": 4.8, "rev-vdW-DF2": 5.3, "RPBE": 5.1}, "spread_in_decades": 0.6}]}]}, "notes": ["HSE06-D3(BJ)'s values are less sure, since the program warned of the surface before the step, the path's start, the saddle and the path's end (dispersion reference change)."], "states": {"about": "All of these are r²SCAN+rVV10's, unless a key names another method. An atom's number is its place in the cell, and a bonded neighbour is any atom within about 1.3 times the sum of the covalent radii, which at a saddle can be a mere contact. Energies count from the surface before the step, with any arriving gas far away. An imaginary wavenumber is from DFT's curvature along a direction that the optimiser's model gave, so its size is a lower limit. Stiff vibrations are the harmonic ones above 1300 cm⁻¹, of the atoms around the reacting bonds alone. Bader's charges are left out where their basins were doubtful, and on a slab with covalent bonds between like atoms, where their signs can mislead. Löwdin's are on another scale, and are too positive by the electrons that their orbitals miss, as their mean shows. A slab's gap and edges are those of the whole thin slab at its k-points, surface states and underside included, so they aren't the material's own. Those points omit Γ, so they can overstate even the slab's gap, and serve only to compare states. Where a molecule has no bound empty level, its LUMO is a state of its box. The dipole is the whole cell's, and is positive where its positive end is on top.", "in_order": [{"state": "the surface before the step", "is": "a minimum", "bonded_neighbours_Å": {"Si11": "Si12 2.34, Si23 2.39, Si27 2.39", "Si12": "Si24 2.33, Si28 2.33, Si11 2.34"}, "loewdin_charges_e": {"Si11": -0.12, "Si12": 0.24, "mean of all atoms": 0.04}, "gap_eV": {"r²SCAN+rVV10": 0.58, "HSE06-D3(BJ)": 0.96}, "band_edges_from_the_vacuum_eV": {"r²SCAN+rVV10": {"highest_filled": -5.34, "lowest_empty": -4.76}, "HSE06-D3(BJ)": {"highest_filled": -5.51, "lowest_empty": -4.55}}, "dipole_e_Å": -0.33}, {"state": "the arriving gas", "is": "a molecule of H₂O", "lengths_Å": {"O145–H146": 0.96}, "stiff_vibrations_per_cm": [1642, 3812, 3915], "bonded_neighbours_Å": {"O145": "H146 0.96, H147 0.96", "H146": "O145 0.96"}, "loewdin_charges_e": {"O145": -0.73, "H146": 0.43, "mean of all atoms": 0.04}, "homo_lumo_gap_eV": {"r²SCAN+rVV10": 7.22, "HSE06-D3(BJ)": 7.97}}, {"state": "the path's start", "is": "a minimum", "energy_eV": -0.94, "lengths_Å": {"O145–Si12": 1.96, "H146–Si11": 3.02, "O145–H146": 0.97}, "stiff_vibrations_per_cm": [1612, 3437, 3650], "bonded_neighbours_Å": {"Si11": "Si23 2.38, Si27 2.38, Si12 2.39", "Si12": "O145 1.96, Si28 2.35, Si24 2.35, Si11 2.39", "O145": "H146 0.97, H147 0.98, Si12 1.96", "H146": "O145 0.97"}, "loewdin_charges_e": {"Si11": -0.24, "Si12": 0.39, "O145": -0.56, "H146": 0.45, "mean of all atoms": 0.04}, "gap_eV": {"r²SCAN+rVV10": 0.62, "HSE06-D3(BJ)": 1.0}, "dipole_e_Å": 0.08}, {"state": "the saddle", "is": "a saddle", "energy_eV": -0.58, "lengths_Å": {"O145–Si12": 1.82, "H146–Si11": 1.88, "O145–H146": 1.24}, "angles_deg": {"H146–O145–Si12": 86, "O145–H146–Si11": 131}, "imaginary_wavenumber_per_cm": 1286, "stiff_vibrations_per_cm": [1337, 3688], "bonded_neighbours_Å": {"Si11": "H146 1.88, Si23 2.36, Si27 2.36, Si12 2.38", "Si12": "O145 1.82, Si28 2.34, Si24 2.35, Si11 2.38", "O145": "H147 0.97, H146 1.24, Si12 1.82", "H146": "O145 1.24, Si11 1.88"}, "loewdin_charges_e": {"Si11": -0.18, "Si12": 0.47, "O145": -0.62, "H146": 0.25, "mean of all atoms": 0.04}, "gap_eV": {"r²SCAN+rVV10": 0.64, "HSE06-D3(BJ)": 1.02}, "dipole_e_Å": -0.1}, {"state": "the path's end", "is": "a minimum", "energy_eV": -2.71, "lengths_Å": {"O145–Si12": 1.65, "H146–Si11": 1.49, "O145–H146": 3.64}, "stiff_vibrations_per_cm": [2163, 3826], "bonded_neighbours_Å": {"Si11": "H146 1.49, Si27 2.36, Si23 2.36, Si12 2.43", "Si12": "O145 1.65, Si24 2.36, Si28 2.36, Si11 2.43", "O145": "H147 0.96, Si12 1.65", "H146": "Si11 1.49"}, "loewdin_charges_e": {"Si11": 0.13, "Si12": 0.64, "O145": -0.74, "H146": -0.04, "mean of all atoms": 0.04}, "gap_eV": {"r²SCAN+rVV10": 0.64, "HSE06-D3(BJ)": 1.02}, "dipole_e_Å": -0.21}]}, "structures": {"about": "Positions in Å of the reacting groups and the atoms that hold them, with the vacuum along +z. The slab is periodic in its plane, so two bonded atoms may be printed a cell apart. The minima and saddles are r²SCAN+rVV10's.", "the path's start": "Si11 8.32 7.69 15.26; Si12 10.65 7.72 14.74; Si23 7.80 5.88 13.81; Si24 11.42 5.69 13.83; Si27 7.79 9.49 13.79; Si28 11.39 9.69 13.70; O145 11.35 8.08 16.53; H146 10.65 7.86 17.17; H147 11.49 9.05 16.59", "the saddle": "Si11 8.39 7.69 15.10; Si12 10.75 7.70 14.78; Si23 7.78 5.82 13.79; Si24 11.43 5.68 13.81; Si27 7.78 9.54 13.78; Si28 11.42 9.71 13.77; O145 10.82 7.78 16.59; H146 9.58 7.79 16.55; H147 11.17 8.61 16.95", "the path's end": "Si11 8.48 7.69 15.01; Si12 10.90 7.69 14.99; Si23 7.79 5.81 13.76; Si24 11.42 5.72 13.81; Si27 7.79 9.57 13.75; Si28 11.41 9.66 13.78; O145 11.54 7.64 16.51; H146 7.91 7.70 16.39; H147 11.58 8.47 17.00"}, "run_times": ["relaxations with the learned potential PET-MAD and D3(BJ) (144 atoms): 34 s on 8 vCPUs (AMD EPYC).", "r²SCAN+rVV10 relaxation in our DFT code, with the learned potential PET-MAD choosing the steps, 4 runs (144 to 147 atoms): 44 to 93 s each on 16 vCPUs (AMD EPYC).", "r²SCAN+rVV10 single point in our DFT code, with a search for lower electronic states, 7 runs (144 to 147 atoms): 110 to 149 s each on 16 vCPUs (AMD EPYC).", "search for the step's paths with the learned potential PET-MAD and D3(BJ), 2 runs (147 to 161 atoms): 1,998 to 3,728 s each on 16 vCPUs (AMD EPYC, Intel Xeon).", "r²SCAN+rVV10 relaxation of a molecule in our DFT code, with the learned potential PET-MAD choosing the steps (3 atoms): 17 s on 8 vCPUs (AMD EPYC).", "r²SCAN+rVV10 single point of a molecule in our DFT code, with a search for lower electronic states (3 atoms): 13 s on 8 vCPUs (AMD EPYC).", "r²SCAN+rVV10 search for saddles and their ends in our DFT code, with the learned potential PET-MAD choosing the steps (147 atoms): 722 s on 16 vCPUs (AMD EPYC).", "rev-vdW-DF2 single point of a molecule in our DFT code, with a search for lower electronic states (3 atoms): 9 s on 8 vCPUs (AMD EPYC).", "RPBE single point of a molecule in our DFT code, with a search for lower electronic states (3 atoms): 5 s on 8 vCPUs (AMD EPYC).", "HSE06-D3(BJ) single point of a molecule in our DFT code, with a search for lower electronic states (3 atoms): 10 s on 8 vCPUs (AMD EPYC).", "rev-vdW-DF2 single point in our DFT code, with a search for lower electronic states (144 atoms): 63 s on 16 vCPUs (AMD EPYC).", "RPBE single point in our DFT code, with a search for lower electronic states (144 atoms): 46 s on 16 vCPUs (AMD EPYC).", "HSE06-D3(BJ) single point in our DFT code, with a search for lower electronic states (144 atoms): 22 s on one H200.", "rev-vdW-DF2 single points on 3 structures in our DFT code, with a search for lower electronic states (147 atoms): 183 s on 16 vCPUs (AMD EPYC).", "RPBE single points on 3 structures in our DFT code, with a search for lower electronic states (147 atoms): 137 s on 16 vCPUs (AMD EPYC).", "HSE06-D3(BJ) single points on 3 structures in our DFT code, with a search for lower electronic states (147 atoms): 76 s on one H200.", "r²SCAN+rVV10 force constants by finite differences in our DFT code, 4 runs (144 to 147 atoms): 425 to 785 s each on 16 vCPUs (AMD EPYC).", "r²SCAN+rVV10 force constants by finite differences in our DFT code (3 atoms): 33 s on 8 vCPUs (AMD EPYC)."]}